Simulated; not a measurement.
{"formula": "Al7BN8", "space_group": "Cm", "property": "a dopant's or impurity's charge states, levels and formation energy", "of": {"defect": "Be on Al's site", "site": ["Al", "4b", 0.3422, 0.2447, 0.1726]}, "series": ["Guests on Al's site in Al7BN8 (Cm)", "Be on Al's site in different crystals"], "results": {"r²SCAN": {"method": {"name": "r²SCAN supercell at one k-point, searched from several starting structures in PBEsol, corrected for its size, and set against HSE06's band edges, with the energies of the states that are stable or nearly so from a larger supercell of 240 atoms", "program": "VASP 6.6.1 for the supercells and the alignment of the band edges, and our DFT code for the host's permittivities, gap in HSE06 and competing phases, with our own scripts for the search, the relaxations and the size correction", "known_error": "As it's run here, 23 levels of single acceptors were 0.20 eV from measured ones on average, or 48% of their mean depth, and mostly too deep. It gave no value for 1 more, which may be the harder ones. The tests of the method as it's run here weren't blind: the calculation, and our rules for which values count, were refined after results on those cases had been seen, though nothing was fitted to them. With earlier builds and no larger supercell, a blind test missed our pass mark on 15 acceptors, whose depths were 0.20 eV from measured ones on average (75% of the mean depth), and mostly too large. Formation energies were checked only for 8 interstitial 3d metals in Si, and were 0.43 eV (16%) from measured ones on average, and mostly too low.", "formation_energies": "They are VASP's, all lowered by 0.03 eV, which is our DFT code's difference from it on single points at a charge of −1, each with its own elements. That is because VASP's PAW files here are lighter."}, "values": {"host_band_gap_in_HSE06_eV": 5.08, "stable_charges": [2, 1, -1], "transition_levels": [{"charges": "+2/+1", "above_valence_band_eV": 0.82, "below_conduction_band_eV": 4.27}, {"charges": "+1/-1", "above_valence_band_eV": 1.79, "below_conduction_band_eV": 3.3}], "formation_energy_with_fermi_level_at_valence_band_top_eV": {"+3": -0.98, "+2": -1.05, "+1": -0.23, "0": 1.87, "-1": 3.35}, "formation_energy_with_fermi_level_in_mid_gap_eV": 0.8, "growth_for_these_energies": {"favours_the_defect": "most", "chemical_potentials_from_elements_at_0_K_eV": {"Be": -1.33, "Al": -2.23}, "in_equilibrium_with": ["the phases into which the crystal would decompose, in its place", "N₂ gas at 1000 K and 1 bar", "solid Be₃N₂ from the Materials Project", "solid AlN from the Materials Project"]}, "unpaired_electrons": {"+2": 1, "+1": 0, "-1": 0}}, "bader_charges": {"method": "Bader's partition of r²SCAN's density in our DFT code, on VASP's structures and spins, in units of e. They are usually much smaller than formal charges.", "by_the_cell's_charge": {"+2": {"guest": 1.73, "atom_that_it_replaces": 2.5, "nearest_neighbours": [{"element": "N", "count": 4, "mean_charge": -1.91, "in_the_perfect_crystal": -2.45}]}, "+1": {"guest": 1.72, "atom_that_it_replaces": 2.5, "nearest_neighbours": [{"element": "N", "count": 4, "mean_charge": -2.08, "in_the_perfect_crystal": -2.45}]}, "−1": {"guest": 1.73, "atom_that_it_replaces": 2.5, "nearest_neighbours": [{"element": "N", "count": 4, "mean_charge": -2.45, "in_the_perfect_crystal": -2.45}]}}}, "second_code": {"method": "Our DFT code repeated the stable states in r²SCAN as single points on VASP's structures and spins, with its own PAW files and its own energies of the elements. It then searched each for a lower electronic state, with the spin free and the atoms held. The structures, the band edges, any change in a larger supercell and any hydrogen-like estimate are taken from the first calculation, so those aren't checked.", "levels_above_valence_band": {"(+2/+1)": {"VASP_eV": 0.82, "dft_eV": 0.81, "difference_as_percent_of_the_gap": -0.1}, "(+1/−1)": {"VASP_eV": 1.79, "dft_eV": 1.81, "difference_as_percent_of_the_gap": 0.4}}, "formation_energy_from_the_elements_in_mid_gap": {"VASP_eV": 1.72, "dft_eV": 1.7, "difference_as_percent": -1.5}, "search_by_charge": {"+2": "It found no state more than 0.05 eV lower.", "+1": "It found no state more than 0.05 eV lower.", "−1": "It found no state more than 0.05 eV lower."}}, "g0w0": {"method": "Our DFT code ran G₀W₀ from r²SCAN, without spin–orbit coupling, on the host's own cell, with a k-mesh of 3×3×3, and on the defect's closed shells, with the supercell's 96 sites and one k-point. A closed shell's quasiparticle gives the level with the atoms held, and our own code corrects that for the cell's size, taking its charge as a point. VASP's energy of the relaxation that follows is added where an electron leaves, and subtracted where one arrives. A level that takes several electrons at once is the mean of its steps. These levels weren't converged in the cell's size or checked against measurements, and a d or f level can depend strongly on the functional from which G₀W₀ starts.", "host's_gap_eV": 5.84, "levels": {"(+2/+1)": {"r²SCAN's_level_as_percent_of_HSE06's_gap": 16, "G₀W₀'s_level_above_its_valence_band_eV": 0.77, "as_percent_of_its_gap": 13, "steps": [{"from_charge": 1, "to_charge": 2, "G₀W₀'s_level_with_the_atoms_held_eV": -0.03, "r²SCAN's_relaxation_energy_eV": 0.76, "change_in_a_larger_supercell_eV": 0.03}]}, "(+1/−1)": {"r²SCAN's_level_as_percent_of_HSE06's_gap": 35, "doubt": "Our DFT code warned of this quasiparticle, or it mixes several of r²SCAN's orbitals.", "G₀W₀'s_level_above_its_valence_band_eV": 1.93, "as_percent_of_its_gap": 33, "steps": [{"from_charge": 1, "to_charge": 0, "G₀W₀'s_level_with_the_atoms_held_eV": 5.49, "r²SCAN's_relaxation_energy_eV": 2.79, "change_in_a_larger_supercell_eV": -0.07}, {"from_charge": -1, "to_charge": 0, "G₀W₀'s_level_with_the_atoms_held_eV": 0.41, "r²SCAN's_relaxation_energy_eV": 0.84, "change_in_a_larger_supercell_eV": -0.02}]}}}}, "HSE06": {"method": {"name": "HSE06 supercell at one k-point, with the atoms relaxed from where r²SCAN left them after a search in PBEsol, and corrected for its size, with r²SCAN's changes of energy in a larger supercell of 240 atoms", "program": "Our DFT code, after the semilocal runs in VASP 6.6.1, with our own scripts for the search, the relaxations and the size correction", "known_error": "As it's run here, 22 levels of single acceptors were 0.12 eV from measured ones on average, or 29% of their mean depth. It gave no value for 2 more, which may be the harder ones. The tests of the method as it's run here weren't blind: the calculation, and our rules for which values count, were refined after results on those cases had been seen, though nothing was fitted to them."}, "values": {"host_band_gap_eV": 5.04, "stable_charges": [2, 1, -1], "transition_levels": [{"charges": "+2/+1", "above_valence_band_eV": 0.73, "below_conduction_band_eV": 4.32}, {"charges": "+1/-1", "above_valence_band_eV": 1.81, "below_conduction_band_eV": 3.23}]}}, "DD-RSH-CAM": {"method": {"name": "DD-RSH-CAM supercell at one k-point, with the atoms relaxed from where r²SCAN left them after a search in PBEsol, and corrected for its size, with r²SCAN's changes of energy in a larger supercell of 240 atoms", "program": "Our DFT code, after the semilocal runs in VASP 6.6.1, with our own scripts for the search, the relaxations and the size correction", "known_error": "As it's run here, 20 levels of single acceptors were 0.53 eV from measured ones on average, or 122% of their mean depth, and mostly too deep. We count that as a miss. It gave no value for 4 more, which may be the harder ones. The tests of the method as it's run here weren't blind: the calculation, and our rules for which values count, were refined after results on those cases had been seen, though nothing was fitted to them."}, "values": {"host_band_gap_eV": 5.89, "stable_charges": [3, 2, 1, -1], "transition_levels": [{"charges": "+3/+2", "above_valence_band_eV": 0.43, "below_conduction_band_eV": 5.47}, {"charges": "+2/+1", "above_valence_band_eV": 1.35, "below_conduction_band_eV": 4.54}, {"charges": "+1/-1", "above_valence_band_eV": 2.48, "below_conduction_band_eV": 3.41}]}}}, "formation_energy_from_the_elements_in_mid_gap": {"about": "The guest comes from its element at 0 K, and any atom that it replaces returns to its own, so no compound limits their chemical potentials. The Fermi level is in the middle of HSE06's gap, and each method has its own lowest charge there. The elements have r²SCAN's structures and magnetic orders in each method, but for weak moments and moves worth under 0.05 eV, and any change that r²SCAN found in a larger supercell is added in each. Unless it's noted otherwise, the r²SCAN and rev-vdW-DF2 values are VASP's, shifted by our DFT code's difference from it on single points in r²SCAN. The HSE06 value comes from the same code and supercells as its levels, with no dispersion forces. The rev-vdW-DF2 value comes from single points in VASP on r²SCAN's structures and spins, at each charge within 0.5 eV of the lowest in r²SCAN. HSE06's and rev-vdW-DF2's formation energies haven't been checked against measurements.", "r²SCAN": {"program": "VASP, shifted towards our DFT code", "charge": -1, "energy_eV": 1.7}, "HSE06": {"program": "our DFT code", "charge": -1, "energy_eV": 1.66, "by_charge_with_fermi_level_at_valence_band_top_eV": {"+2": -0.17, "+1": 0.56, "−1": 4.18}}, "rev-vdW-DF2": {"program": "VASP, shifted towards our DFT code", "charge": -1, "energy_eV": 1.39}, "agreement": {"on_the_sign": "they agree", "spread_eV": 0.31, "spread_as_percent_of_the_mean_size": 20}}, "explaining_quantities": {"about": "These are for the first supercell, and the charges that came out stable, except those whose energy is only an estimate. Each functional relaxes from the last one's structure, and stops once it's predicted to gain under 8 meV more (16 in r²SCAN, after its first step), so distances may be a few hundredths of an Å off its own minimum, or still the last one's. One k-point can split bonds that should be equal, by as much as 6% for a soft centre in a narrow gap, and so a splitting of that size doesn't show a real distortion. A guest's move off its site may be false too. Orbitals are Kohn–Sham ones at the supercell's one k-point, which misses the band edges, and count from that functional's own valence-band top with no correction for the cell's charge, so they aren't transition levels. The nearest atoms needn't all be bonded.", "host_band_edges_on_r²SCAN's_structure_with_the_mean_potentials_aligned": {"r²SCAN": {"valence_band_top_eV": 0.0, "conduction_band_bottom_eV": 4.35}, "HSE06": {"valence_band_top_eV": -0.65, "conduction_band_bottom_eV": 4.43}}, "host_static_permittivity_in_r²SCAN_principal_values": [8.9, 9.5, 9.6], "r²SCAN": {"moments_and_shares": "within VASP's atomic spheres", "nearest_atoms_of_the_replaced_atom_Å": {"N": [1.85, 1.88, 1.93, 1.93]}, "by_charge": {"+2": {"nearest_atoms_Å": {"N": [1.63, 1.66, 1.83, 1.87]}, "guest_off_its_site_Å": 0.24, "largest_move_of_a_host_atom_Å": 1.08, "the_cell's_moment_μB": 1, "moment_on_the_guest_μB": 0.02, "highest_filled_orbital": {"eV": 0.0, "percent_on_the_guest": 0}, "lowest_empty_orbital": {"eV": 1.2, "percent_on_the_guest": 7}}, "+1": {"nearest_atoms_Å": {"N": [1.68, 1.7, 1.73, 1.73]}, "guest_off_its_site_Å": 0.13, "largest_move_of_a_host_atom_Å": 0.98, "the_cell's_moment_μB": 0, "highest_filled_orbital": {"eV": 0.37, "percent_on_the_guest": 7}, "lowest_empty_orbital": {"eV": 4.3, "percent_on_the_guest": 0}}, "-1": {"no_atom_moved_in_this_functional": true, "nearest_atoms_Å": {"N": [1.73, 1.76, 1.92, 1.94]}, "guest_off_its_site_Å": 0.07, "largest_move_of_a_host_atom_Å": 0.1, "the_cell's_moment_μB": 0, "highest_filled_orbital": {"eV": 0.07, "percent_on_the_guest": 2}, "lowest_empty_orbital": {"eV": 5.03, "percent_on_the_guest": 0}}}}, "HSE06": {"moments_and_shares": "Hirshfeld's and Voronoi's, in our DFT code", "nearest_atoms_of_the_replaced_atom_Å": {"N": [1.85, 1.88, 1.93, 1.93]}, "by_charge": {"+2": {"nearest_atoms_Å": {"N": [1.63, 1.66, 1.83, 1.89]}, "guest_off_its_site_Å": 0.23, "largest_move_of_a_host_atom_Å": 1.1, "the_cell's_moment_μB": 1, "moment_on_the_guest_μB": 0.06, "highest_filled_orbital": {"eV": -0.1, "percent_on_the_guest": 1}, "lowest_empty_orbital": {"eV": 2.24, "percent_on_the_guest": 9}}, "+1": {"nearest_atoms_Å": {"N": [1.68, 1.71, 1.72, 1.74]}, "guest_off_its_site_Å": 0.12, "largest_move_of_a_host_atom_Å": 0.98, "the_cell's_moment_μB": 0, "highest_filled_orbital": {"eV": 0.32, "percent_on_the_guest": 7}, "lowest_empty_orbital": {"eV": 5.13, "percent_on_the_guest": 0}}, "-1": {"nearest_atoms_Å": {"N": [1.74, 1.77, 1.93, 1.95]}, "guest_off_its_site_Å": 0.08, "largest_move_of_a_host_atom_Å": 0.08, "the_cell's_moment_μB": 0, "highest_filled_orbital": {"eV": 0.04, "percent_on_the_guest": 2}, "lowest_empty_orbital": {"eV": 5.74, "percent_on_the_guest": 0}}}}, "DD-RSH-CAM": {"moments_and_shares": "Hirshfeld's and Voronoi's, in our DFT code", "nearest_atoms_of_the_replaced_atom_Å": {"N": [1.85, 1.88, 1.93, 1.93]}, "by_charge": {"+3": {"nearest_atoms_Å": {"N": [1.56, 1.58, 2.16, 2.21]}, "guest_off_its_site_Å": 0.46, "largest_move_of_a_host_atom_Å": 1.23, "the_cell's_moment_μB": 0, "highest_filled_orbital": {"eV": -0.3, "percent_on_the_guest": 0}, "lowest_empty_orbital": {"eV": 2.95, "percent_on_the_guest": 6}}, "+2": {"nearest_atoms_Å": {"N": [1.63, 1.66, 1.85, 1.9]}, "guest_off_its_site_Å": 0.23, "largest_move_of_a_host_atom_Å": 1.11, "the_cell's_moment_μB": 1, "moment_on_the_guest_μB": 0.05, "highest_filled_orbital": {"eV": -0.09, "percent_on_the_guest": 1}, "lowest_empty_orbital": {"eV": 3.43, "percent_on_the_guest": 10}}, "+1": {"nearest_atoms_Å": {"N": [1.68, 1.71, 1.72, 1.74]}, "guest_off_its_site_Å": 0.11, "largest_move_of_a_host_atom_Å": 0.99, "the_cell's_moment_μB": 0, "highest_filled_orbital": {"eV": 0.32, "percent_on_the_guest": 8}, "lowest_empty_orbital": {"eV": 6.1, "percent_on_the_guest": 0}}, "-1": {"nearest_atoms_Å": {"N": [1.74, 1.77, 1.94, 1.95]}, "guest_off_its_site_Å": 0.08, "largest_move_of_a_host_atom_Å": 0.08, "the_cell's_moment_μB": 0, "highest_filled_orbital": {"eV": 0.05, "percent_on_the_guest": 3}, "lowest_empty_orbital": {"eV": 6.62, "percent_on_the_guest": 0}}}}}, "structure": {"host": {"relaxed_in": "r²SCAN", "relaxed_by": "our DFT code", "cell": {"a": 9.766, "b": 6.092, "c": 7.183, "beta": 132.7}, "sites": [["Al", "2a", 0, 0, 0], ["Al", "2a", 0.0951, 0, 0.6771], ["Al", "2a", 0.5158, 0, 0.004], ["Al", "4b", 0.2637, 0.2519, 0.5113], ["Al", "4b", 0.3422, 0.2447, 0.1726], ["B", "2a", 0.5887, 0, 0.6741], ["N", "2a", 0.3234, 0, 0.0039], ["N", "2a", 0.4203, 0, 0.671], ["N", "2a", 0.7938, 0, 0.9766], ["N", "2a", 0.9055, 0, 0.6749], ["N", "4b", 0.0727, 0.2707, 0.5221], ["N", "4b", 0.1504, 0.2458, 0.1743]], "starting_structure": "an ordered model of a disordered alloy, made by putting other elements into a structure from the Materials Project or the Crystallography Open Database and relaxing it with the learned potential PET-OMat"}, "defect_in_r²SCAN": {"supercell_vectors_Å": [[9.766, 0.0, 0.005], [4.883, -9.137, 0.003], [-0.018, 0.0, -10.558]], "the_16_nearest_atoms_from_the_guest_by_charge_Å": {"+2": [["N", 0.75, -1.24, -0.74], ["N", -1.65, 0.16, 0.1], ["N", 0.88, 1.6, 0.1], ["N", 0.94, 0.92, 1.33], ["Al", 0.12, -2.78, 0.11], ["Al", 0.12, -1.3, -2.49], ["Al", -2.33, -1.34, -0.81], ["Al", -2.16, 1.71, -0.79], ["Al", -2.22, 0.21, 1.87], ["Al", 2.64, -1.31, -0.78], ["Al", 2.65, 1.68, -0.69], ["Al", 2.74, 0.28, 1.8], ["N", 3.31, 0.17, 0.08], ["N", -1.75, -2.83, 0.12], ["N", -1.71, -1.32, -2.54], ["Al", 0.14, 1.94, 2.72]], "+1": [["N", 0.77, 1.49, -0.08], ["N", 0.71, -1.33, -0.8], ["N", 0.86, 0.73, 1.31], ["N", -1.73, 0.06, 0.05], ["Al", -2.18, 1.62, -0.83], ["Al", 0.08, -2.85, 0.06], ["Al", 0.07, -1.37, -2.52], ["Al", -2.24, 0.13, 1.82], ["Al", -2.38, -1.41, -0.85], ["Al", 2.59, -1.37, -0.81], ["Al", 2.54, 1.61, -0.72], ["Al", 2.64, 0.23, 1.74], ["Al", 0.12, 1.81, 2.63], ["Al", 0.11, 3.23, 0.21], ["N", 3.27, 0.11, 0.04], ["N", -1.8, -2.91, 0.08]], "-1": [["N", 0.66, -1.38, -0.81], ["N", -1.76, 0.03, 0.03], ["N", 0.51, 1.56, -1.01], ["N", 0.58, -0.08, 1.85], ["Al", -2.26, 1.56, -0.85], ["Al", 0.06, -2.89, 0.03], ["Al", 0.06, -1.42, -2.54], ["Al", -2.31, 0.07, 1.79], ["Al", -2.41, -1.44, -0.87], ["Al", 2.39, 1.56, -0.87], ["B", 0.03, -1.43, 2.64], ["B", 0.02, 1.57, -2.56], ["Al", 2.52, -1.43, -0.84], ["Al", 2.47, 0.04, 1.79], ["Al", 0.07, 1.55, 2.66], ["N", 3.09, 0.09, 0.04]]}}}, "notes": {"on all the methods": ["Charges from +3 to −1 were calculated, in a supercell of 96 atoms whose images lie 9.8 Å apart. There, at one mean-value k-point, away from Γ, VASP relaxed 141 defect structures with PBEsol, and then, with r²SCAN, the best at each charge that the defect held. A relaxation stops, often at its first step in the second functional, once it is predicted to gain under 4 meV more in the first or 8 meV in the second (16 after its first step), and that gain is counted. One that runs out of steps may have up to 50 meV left. The size correction (after Kumagai and Oba) uses a static permittivity of 8.9 to 9.6 by axis. Of the structures in PBEsol, 44 began from random distortions on the reported site, at charges of +3, +2, +1, 0 and −1, and 23 of these came to no usable end. Where PBEsol left other forms near the best there, the lowest few were relaxed in r²SCAN too. Last, seven in PBEsol began from the best structure of a nearby charge. That stage found no clearly lower state that is counted. Each of three sites of Al had its own search through the charges. The numbers here are for the site Al5, on which the defect costs least in r²SCAN, to within 0.05 eV, at a charge of +1. Of the five sites that Al has, only three were calculated.", "The levels on the other sites are only for information, and are from r²SCAN's energies in the first supercell, counted from HSE06's valence-band top. On Al3 it costs 0.04 eV less in mid-gap, and has (+1/0) unsettled at 0.44 eV; (0/−1) at 1.40 eV. On Al4 it costs 0.01 eV less in mid-gap, and has (+2/+1) at 0.79 eV; (+1/0) unsettled at 0.81 eV; (0/−1) at 1.59 eV.", "Only the nearest neighbours are listed, so longer bonds may be left out.", "An element's sites are numbered in the order in which the structure lists them.", "Every value leaves out spin–orbit coupling, which in r²SCAN hardly changes the host's gap.", "The host was relaxed with its symmetry kept. On a coarser k-mesh that both codes took, VASP's gap with the supercell's PAW files differs from our DFT code's in HSE06 by −0.005 eV (−0.1%), and in DD-RSH-CAM by −0.019 eV (−0.3%).", "DD-RSH-CAM's share of exact exchange comes from the electronic permittivity in r²SCAN, and wasn't made self-consistent. Fitted to the screening in the random-phase approximation on r²SCAN's bands, its inverse range is 1.45 Å⁻¹.", "The search can still miss a lower structure. In 91 settled defects of a random sample, twelve further random starting structures at each charge that they held lowered the least energy at some Fermi level by over 0.1 eV in 11, in r²SCAN's first supercell. The median of those falls was 0.4 eV (17% of the gap), and the largest 1.9 eV. Counting unstable charges too, 27 of 424 states fell by over 0.1 eV. This record's values include no such further random structures.", "To scale any error here, 0.1 eV is 2% of this crystal's gap in HSE06. The tests and other runs of ours that the methods' notes cite mostly used earlier builds of the programs."], "on r²SCAN": ["Aligned by the mean electrostatic potential, HSE06's valence-band top lies 0.65 eV below r²SCAN's, and its conduction-band bottom 0.08 eV above r²SCAN's, whose gap is 4.35 eV with the supercell's settings. Unless it is said below, a deep level stays put while those edges move, so its depth changes by that edge's shift.", "With r²SCAN, VASP also relaxed the states that are stable or nearly so in a larger supercell, of 240 atoms whose images lie 14.4 Å apart, and corrected them likewise. That changed their energies by −0.04 eV at +3, +0.04 eV at +2, +0.08 eV at +1, +0.01 eV at 0 and −0.01 eV at −1. The results include those changes, while the structures and the relaxation that follows a capture are the first cell's. Any other charge takes the change of the nearest one that was repeated. Counting from the valence-band top, the first cell alone gave (+2/+1) at 0.78 eV; (+1/−1) at 1.83 eV.", "The level (+1/−1) takes more than one electron at once (negative U), and there the charge 0 lies 0.32 eV higher.", "At a charge of −1, it has 4 N at 1.73 to 1.94 Å, where Al had 4 N at 1.85 to 1.93 Å. At a charge of +1, it has 4 N at 1.68 to 1.73 Å, where Al had 4 N at 1.85 to 1.93 Å, and 2 N atoms have moved 0.9 to 1.0 Å off their sites, and two N have formed a bond of 1.59 Å. At a charge of +2, with one unpaired electron and 78% of the atoms' spin on two N, it has 4 N at 1.63 to 1.87 Å, where Al had 4 N at 1.85 to 1.93 Å, and 2 N atoms have moved 1.1 Å off their sites, and two N have formed a bond of 1.41 Å.", "These energies put the crystal 135 meV per atom above its competing phases of other formulas, so it is taken as level with them, which narrows the chemical potentials' range or fixes them.", "Of that relaxation, 0.27 eV is the correction for the cell's size, mostly for the ions' polarisation beyond it. The motion and its forces are only those within the cell. By the forces that set off that motion, the phonons' mean energy is 69 meV, and so the Huang–Rhys factor is 19. That makes the band 0.71 eV wide at half its height in the cold, and 0.76 eV at 300 K. The two states' parabolas cross 1.0 eV up, which is the classical barrier to capture without light. Any error in HSE06's gap passes into these energies. That isn't among the levels above, since the state at a charge of 0 misses being stable by 0.32 eV where it comes nearest. In that state, with one unpaired electron and 69% of the atoms' spin on one N, it has 4 N at 1.73 to 1.90 Å, where Al had 4 N at 1.85 to 1.93 Å. Stiff modes rule the phonons' mean energy, so the Huang–Rhys factor is a lower bound. The electron is taken from its band's edge, though by this method it first traps itself in this crystal, by perhaps 0.32 eV, which would lower the zero-phonon line by as much. In our tests of an earlier version of this method in GaN, emission peaks were 0.15 to 0.9 eV too low, or 4 to 26% of its gap.", "N₂ is taken as no richer than at 1000 K and 1 bar, and all else is at 0 K. With the Fermi level less than 0.52 eV above the valence-band top, or less than 1.74 eV below the conduction-band bottom, its energy is below zero, so it would form until it had pushed the Fermi level back. No growth is in equilibrium with so unstable a crystal. ", "HSE06 often makes so wide a gap too narrow, by a few tenths of an eV or, in the widest, by over 2 eV, so levels may lie further from one edge or both than is given, and one just inside the true gap may be missed. The edges' error also passes into the formation energies of charged states, and of those with a shallow or localised carrier.", "The chemical potentials rest on energies at 0 K in r²SCAN, by our DFT code, of the elements, the host and any competing phases, each relaxed within its symmetry and searched for lower magnetic states in small cells. Those phases were picked from lists of known and predicted crystals by earlier calculations and learned potentials' estimates, so one may have been missed. Unmeasured cells that seem to be only the host with a little of the guest weren't counted.", "This Be has no valence electron left to give once the defect's charge is −1, so at +1 the further holes are on the host's atoms."], "on HSE06": ["Our DFT code then relaxed the perfect cell and five of the defect's structures in HSE06, on the same lattice. The perfect cell's atoms moved by up to 0.01 Å, which gained 0.01 eV, and the defect's structures were given the same moves beforehand. The valence-band top and the gap of 5.04 eV are HSE06's by our DFT code for the crystal's own cell, whose atoms were relaxed likewise, but on a k-mesh and with its symmetry kept. That narrowed the gap by 0.04 eV.", "At each structure's end our DFT code searched for a lower electronic state, with the net spin free. The atoms were held in that search, so it can miss a state that is lower only once they have moved. For the states that count it found none more than 0.03 eV lower.", "With r²SCAN, VASP also relaxed the states that are stable or nearly so in a larger supercell, of 240 atoms whose images lie 14.4 Å apart, and corrected them likewise. That changed their energies by −0.04 eV at +3, +0.04 eV at +2, +0.08 eV at +1, +0.01 eV at 0 and −0.01 eV at −1. HSE06 wasn't run in that cell, and its energies at those charges are given the same changes. Any other charge takes the change of the nearest one that was repeated.", "As the Fermi level rises through the gap, the defect's charge goes from +2 to +1, then −1. (+2/+1) lies 0.73 eV above the valence-band top and 4.32 eV below the conduction-band bottom. (+1/−1) lies 1.81 eV above the valence-band top and 3.23 eV below the conduction-band bottom. It takes more than one electron at once (negative U), and there the charge 0 lies 0.46 eV higher.", "Counting from the valence-band top, the study from r²SCAN's energies, in HSE06's gap of 5.08 eV on r²SCAN's structure, has (+2/+1) at 0.82 eV; (+1/−1) at 1.79 eV.", "At a charge of −1, it has 4 N at 1.74 to 1.95 Å, where Al had 4 N at 1.85 to 1.93 Å. At a charge of +1, it has 4 N at 1.68 to 1.74 Å, where Al had 4 N at 1.85 to 1.93 Å, and 2 N atoms have moved 0.9 to 1.0 Å off their sites, and two N have formed a bond of 1.59 Å. At a charge of +2, with one unpaired electron and 71% of the atoms' spin on two N, it has 4 N at 1.63 to 1.89 Å, where Al had 4 N at 1.85 to 1.93 Å, and 2 N atoms have moved 1.1 Å off their sites, and two N have formed a bond of 1.40 Å.", "The defect's own relaxation in HSE06 gained 0.07 eV at +3, 0.02 eV at +2, 0.01 eV at +1, 0.02 eV at 0 and 0.01 eV at −1.", "The following capture's numbers are only for information, and aren't settled, since one of its two states isn't counted as stable. At a charge of 0 the defect can capture an electron from the conduction-band bottom, which frees 3.69 eV. The atoms then move, by 3.7 amu^½ Å in mass-weighted distance, and give 1.25 eV to phonons, so the emission peaks at 2.44 eV. Of that relaxation, 0.27 eV is the correction for the cell's size, mostly for the ions' polarisation beyond it. The motion and its forces are only those within the cell. By the forces that set off that motion, the phonons' mean energy is 69 meV, and so the Huang–Rhys factor is 18. That makes the band 0.69 eV wide at half its height in the cold, and 0.74 eV at 300 K. The two states' parabolas cross 1.2 eV up, which is the classical barrier to capture without light. Any error in HSE06's gap passes into these energies. This capture is at the level (0/−1), 1.35 eV above the valence-band top and 3.69 eV below the conduction-band bottom. That isn't among the levels above, since the state at a charge of 0 misses being stable by 0.46 eV where it comes nearest. In that state, with one unpaired electron and 69% of the atoms' spin on one N, it has 4 N at 1.75 to 1.87 Å, where Al had 4 N at 1.85 to 1.93 Å.", "HSE06 often makes so wide a gap too narrow, by a few tenths of an eV or, in the widest, by over 2 eV, so levels may lie further from one edge or both than is given, and one just inside the true gap may be missed.", "The search can miss holes that are trapped on separate anions, and the hybrid was given a further start for them only where its notes say so, on one choice of atoms. So a state with several holes may lie lower than any here, by some tenths of an eV or more, which would move or add levels on the valence band's side.", "This Be has no valence electron left to give once the defect's charge is −1, so at +1 the further holes are on the host's atoms."], "on DD-RSH-CAM": ["Our DFT code then relaxed the perfect cell and five of the defect's structures in DD-RSH-CAM, on the same lattice. The perfect cell's atoms hardly moved. The valence-band top and the gap of 5.89 eV are DD-RSH-CAM's by our DFT code for the crystal's own cell, whose atoms were relaxed likewise, but on a k-mesh and with its symmetry kept. That hardly changed the gap. DD-RSH-CAM's share of exact exchange falls from 100% at short range to 23% at long range, which is the inverse of the crystal's electronic permittivity, and is half way between at 0.3 Å.", "At each structure's end our DFT code searched for a lower electronic state, with the net spin free. The atoms were held in that search, so it can miss a state that is lower only once they have moved. For the states that count it found none more than 0.03 eV lower.", "With r²SCAN, VASP also relaxed the states that are stable or nearly so in a larger supercell, of 240 atoms whose images lie 14.4 Å apart, and corrected them likewise. That changed their energies by −0.04 eV at +3, +0.04 eV at +2, +0.08 eV at +1, +0.01 eV at 0 and −0.01 eV at −1. DD-RSH-CAM wasn't run in that cell, and its energies at those charges are given the same changes. Any other charge takes the change of the nearest one that was repeated.", "As the Fermi level rises through the gap, the defect's charge goes from +3 to +2, then +1, then −1. (+3/+2) lies 0.43 eV above the valence-band top and 5.47 eV below the conduction-band bottom. (+2/+1) lies 1.35 eV above the valence-band top and 4.54 eV below the conduction-band bottom. (+1/−1) lies 2.48 eV above the valence-band top and 3.41 eV below the conduction-band bottom. It takes more than one electron at once (negative U), and there the charge 0 lies 0.35 eV higher.", "Counting from the valence-band top, the study from r²SCAN's energies, in HSE06's gap of 5.1 eV, has (+2/+1) at 0.82 eV; (+1/−1) at 1.79 eV. That puts (+2/+1) 4.27 eV and (+1/−1) 3.30 eV below HSE06's conduction-band bottom.", "At a charge of −1, it has 4 N at 1.74 to 1.95 Å, where Al had 4 N at 1.85 to 1.93 Å. At a charge of +1, it has 4 N at 1.68 to 1.74 Å, where Al had 4 N at 1.85 to 1.93 Å, and 2 N atoms have moved 0.9 to 1.0 Å off their sites, and two N have formed a bond of 1.58 Å. At a charge of +2, with one unpaired electron and 74% of the atoms' spin on two N, it has 4 N at 1.63 to 1.90 Å, where Al had 4 N at 1.85 to 1.93 Å, and 2 N atoms have moved 1.1 Å off their sites, and two N have formed a bond of 1.39 Å. At a charge of +3, it has 2 N at 1.57 Å, where Al had 4 N at 1.85 to 1.93 Å (of which 2 N are now 2.16 to 2.21 Å away), and lies 0.5 Å off the site, and 2 N atoms have moved 1.2 Å off their sites, and two N have formed a bond of 1.25 Å.", "The defect's own relaxation in DD-RSH-CAM gained 0.12 eV at +3, 0.03 eV at +2, 0.02 eV at +1, 0.03 eV at 0 and 0.01 eV at −1.", "The following capture's numbers are only for information, and aren't settled, since one of its two states isn't counted as stable. At a charge of 0 the defect can capture an electron from the conduction-band bottom, which frees 3.76 eV. The atoms then move, by 3.8 amu^½ Å in mass-weighted distance, and give 1.23 eV to phonons, so the emission peaks at 2.53 eV. Of that relaxation, 0.27 eV is the correction for the cell's size, mostly for the ions' polarisation beyond it. The motion and its forces are only those within the cell. By the forces that set off that motion, the phonons' mean energy is 73 meV, and so the Huang–Rhys factor is 17. That makes the band 0.71 eV wide at half its height in the cold, and 0.75 eV at 300 K. The two states' parabolas cross 1.3 eV up, which is the classical barrier to capture without light. Any error in DD-RSH-CAM's gap passes into these energies. This capture is at the level (0/−1), 2.14 eV above the valence-band top and 3.76 eV below the conduction-band bottom. That isn't among the levels above, since the state at a charge of 0 misses being stable by 0.35 eV where it comes nearest. In that state, with one unpaired electron and 72% of the atoms' spin on one N, it has 4 N at 1.75 to 1.87 Å, where Al had 4 N at 1.85 to 1.93 Å.", "The search can miss holes that are trapped on separate anions, and the hybrid was given a further start for them only where its notes say so, on one choice of atoms. So a state with several holes may lie lower than any here, by some tenths of an eV or more, which would move or add levels on the valence band's side.", "This Be has no valence electron left to give once the defect's charge is −1, so at +1 and +3 the further holes are on the host's atoms."]}, "run_times": ["HSE06 single point, with a search for lower states, in our DFT code, 2 runs (96 atoms): 156 to 178 s each on 8 vCPUs (AMD EPYC, Intel Xeon).", "HSE06 relaxation, with a search for lower states, in our DFT code, 6 runs (96 atoms): 151 to 1,424 s each on 8 vCPUs (AMD EPYC, Intel Xeon).", "HSE06 band edges of the host in our DFT code (16 atoms): 18 s on 16 vCPUs (AMD EPYC).", "HSE06 relaxation of the host's own cell in our DFT code (16 atoms): 50 s on 8 vCPUs (AMD EPYC).", "HSE06 band edges of the host in our DFT code (16 atoms): 128 s on 8 vCPUs (Intel Xeon).", "DD-RSH-CAM single point, with a search for lower states, in our DFT code, 2 runs (96 atoms): 243 to 273 s each on 8 vCPUs (AMD EPYC, Intel Xeon).", "DD-RSH-CAM relaxation, with a search for lower states, in our DFT code, 6 runs (96 atoms): 151 to 1,038 s each on 8 vCPUs (AMD EPYC, Intel Xeon).", "DD-RSH-CAM band edges of the host in our DFT code (16 atoms): 27 s on 16 vCPUs (AMD EPYC).", "DD-RSH-CAM relaxation of the host's own cell in our DFT code (16 atoms): 93 s on 8 vCPUs (AMD EPYC).", "DD-RSH-CAM band edges of the host in our DFT code (16 atoms): 83 s on 8 vCPUs (AMD EPYC).", "HSE06 single point of a reference in our DFT code, 2 runs (1 to 2 atoms): 10 to 12 s each on 8 vCPUs (AMD EPYC).", "r²SCAN single point, with a search for lower states, in our DFT code, 4 runs (96 atoms): 30 to 97 s each on 8 vCPUs (AMD EPYC, Intel Xeon).", "r²SCAN single point of a reference in our DFT code, 2 runs (1 to 2 atoms): 2 to 3 s each on 8 vCPUs (AMD EPYC).", "G₀W₀ of the host in our DFT code (16 atoms): 20 s on 16 vCPUs (AMD EPYC).", "G₀W₀ of a doped supercell in our DFT code, 2 runs (96 atoms): 42 s each on 16 vCPUs (AMD EPYC)."]}